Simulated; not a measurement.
{"material": "ZrO2 with Gd on 6.25% of the cation sites, Ga on 6.25% of the cation sites and compensating vacancies on 3.12% of the O sites, stress-free", "series": ["ZrO2 with 2 X on cation sites, 2 Ga on cation sites and 2 anion vacancies, in a cell of 32 formula units, stress-free: the element X changes", "Fluorite oxides with 2 Gd on cation sites, 2 Ga on cation sites and 2 anion vacancies, in a cell of 32 formula units, stress-free: the host changes", "ZrO2 with n Gd on cation sites, n Ga on cation sites and n anion vacancies, in a cell of 32 formula units, stress-free: the number n changes"], "method": "Plane-wave PAW DFT in our DFT code, with static nuclei, in a neutral periodic cell of 32 formula units, Zr28Gd2Ga2O62. Structures were searched with the learned potential PET-MAD, which also proposed the steps, and relaxed on r²SCAN+rVV10's forces at the k-point (¼, ¼, ¼). Values in r²SCAN, PBEsol and LDA are each relaxed again in that functional, on its own lattice, and HSE06's are single points on the r²SCAN+rVV10 structures. Energies, gaps and charges are taken on four k-points that include Γ, after a search for lower electronic states, which also tries spin in the main method, and in the others if the gap is narrow. A gap is between the last filled and the first empty level there, a defect's included. The smooth cutoff is centred at 570 eV, or 510 eV in HSE06. The cell's edges are free and its angles held. The polar phase's long axis is a, its polar and spacer layers alternate along b, and its polar axis is c. Space groups are those of the pure oxides. The starting state was tested for a plateau by relaxing its atoms further, towards 0.001 eV/Å, and then its cell if they moved, and any fall of over 0.5 meV per formula unit was kept. The reversed states and any minimum on a route weren't tested so. The cations are in one fixed quasi-random arrangement. The 4f shell of Gd is held in the core. Coordinations are Hoppe's effective ones, with their weighted bond lengths. The dopants' and vacancies' sites aren't searched again in the reversed state, so it can differ in energy. Uniform reversal is a climbing elastic band on which the rows of anions along c are held in step, as is the ions' net shift along a and b. The atoms are otherwise free. A barrier is its top over the starting state. That top wasn't tested for a second unstable direction, so a lower way may lie beside it. The polarisation is half the charge that a reversal moves along c, by Berry phases. Those phases, and the images' and the reversed state's energies, are at (¼, ¼, ¼). The steepest slope is the field along c at which the band's own path would run downhill throughout. Nothing is relaxed in a field, so it only estimates the intrinsic coercive field. Real films switch by nuclei and moving walls, at lower fields.", "known_errors": ["The checks against measurements give mean differences, for r²SCAN+rVV10 unless another method is named. Our marks were set beforehand. A value's is in brackets, and changes between compositions or stresses have to be within 50% of their size, with 80% going the right way.", "The polarisation by the tetragonal route, against spontaneous ones inferred from Y-doped HfO2 films: 12% off on 3 values (mark 20%). This met our marks.", "That polarisation, against √3 times the remanent one of (111) HfO2 films with Ce, Y or Zr: 2.1 times as large on 5 values (mark 20%); the changes are 46% off; 2 of 2 go the right way. This missed our marks. A remanent value counts only the part of a film that is polar and switches.", "The steepest slope of a uniform reversal's energy against its polarisation, on the route where it's least, against the coercive fields along c of (111) HfO2 films with Ce, Y or Zr: 7.7 times as large on 5 values (mark 50%). This missed our marks. Films switch by nuclei and moving walls.", "Barriers have no measured values. Other dopants weren't checked, nor the effects of vacancies or strain.", "VASP's r²SCAN+rVV10 differs by 4% on 22 barriers (of 74 meV per formula unit on average).", "In undoped crystals, on 24 barriers (of 106 meV per formula unit on average), the differences from the RPA are 5% for r²SCAN+rVV10, 7% for r²SCAN, 5% for PBEsol, 9% for LDA and 12% for HSE06.", "The free path is searched twice, the second time harder, and the lower sound one is kept. ", "Our DFT code warns that the Berry phases' mesh is coarse, but 2×2×4 k-points changed 15 polarisations by 0.3% at most.", "Another quasi-random arrangement of the dopants changed 48 uniform barriers by 11% on average, and 37 meV per formula unit at most."], "doubts": ["Some of these results are doubtful; see the notes after them."], "starting_state": {"r²SCAN+rVV10": {"a_b_c_A": [5.272, 5.074, 5.116], "volume_per_cation_site_A3": 34.22, "by_element": {"Gd": {"coordination": 6.7, "bond_A": 2.306, "bader_charge_e": 2.21}, "Zr": {"coordination": 6.5, "bond_A": 2.138, "bader_charge_e": 2.68}, "Ga": {"coordination": 4.9, "bond_A": 1.957, "bader_charge_e": 1.99}, "O": {"coordination": 3.3, "bond_A": 2.13, "bader_charge_e": -1.35}}, "mean_anion_shifts_from_fluorite_A": {"tetragonal_along_a": 0.342, "polar_along_c": 0.241, "antipolar_along_c": 0.243}}, "gap_eV": {"r²SCAN+rVV10": 3.99, "HSE06": 5.11}}, "uniform_reversal": {"by the tetragonal structure": {"motion": "The threefold oxygens go back through their fluorite sites, and the same layers end polar.", "no_band_to_a_reversed_state": "In r²SCAN+rVV10 the reversed state relaxed to a structure nearer to the tetragonal phase. It ended 0.21 Å rms from the pure tetragonal phase, with 0 atoms over 0.7 Å from its sites, and 15% of the way to the polar phase.", "barrier_to_the_tetragonal_phase_meV_per_formula_unit": {"r²SCAN+rVV10": 1.7, "HSE06": 0.1}, "r²SCAN+rVV10": {"tetragonal_minimum": "yes", "anions'_mean_travel_against_the_cations_A": 0.191, "effective_charge_of_an_anion_over_that_travel_e": -1.94, "images": {"charge_switched_uC_per_cm2": [0.0, 4.3, 8.5, 15.1, 20.9, 27.1, 33.6], "energy_meV_per_formula_unit": [0.0, 1.2, 1.8, 0.4, -3.1, -10.1, -14.1], "largest_force_left_eV_per_A": 0.08}}, "top": {"r²SCAN+rVV10": {"a_b_c_A": [5.258, 5.092, 5.119], "volume_per_cation_site_A3": 34.27, "by_element": {"Gd": {"coordination": 6.9, "bond_A": 2.319, "bader_charge_e": 2.21}, "Zr": {"coordination": 6.4, "bond_A": 2.136, "bader_charge_e": 2.68}, "Ga": {"coordination": 4.3, "bond_A": 1.91, "bader_charge_e": 1.98}, "O": {"coordination": 3.2, "bond_A": 2.126, "bader_charge_e": -1.35}}, "mean_anion_shifts_from_fluorite_A": {"tetragonal_along_a": 0.323, "polar_along_c": 0.191, "antipolar_along_c": 0.178}}, "gap_eV": {"r²SCAN+rVV10": 4.06, "HSE06": 5.18}}}, "with the layers changing roles": {"motion": "The spacer layers turn polar as the polar ones turn into spacers. Halfway is the Pbcn structure, or the tetragonal one where the antipolar shift vanishes.", "no_band_to_a_reversed_state": "In r²SCAN+rVV10 the reversed state relaxed to a structure nearer to the tetragonal phase. It ended 0.29 Å rms from the pure tetragonal phase, with 1 atom over 0.7 Å from its sites, and 23% of the way to the polar phase."}, "across the cation planes": {"motion": "The threefold oxygens go on through a plane of cations, by the Pbcm structure. That moves charge the opposite way to the other two routes.", "no_band_to_a_reversed_state": "In r²SCAN+rVV10 the reversed state relaxed to a structure nearer to the tetragonal phase. It ended 0.23 Å rms from the pure tetragonal phase, with 0 atoms over 0.7 Å from its sites, and 13% of the way to the antipolar phase."}}, "notes_on_the_results": {"doubts": ["In LDA, the polar phase relaxed to a structure nearer to the tetragonal phase. It ended 0.21 Å rms from the pure tetragonal phase, with 0 atoms over 0.7 Å from its sites, and 16% of the way to the polar phase."]}, "run_times": ["tighter r²SCAN+rVV10 relaxations of the phases in our DFT code, 12 runs (94 atoms): 49 to 174 s each on 8 vCPUs (AMD EPYC, Intel Xeon).", "one route's r²SCAN+rVV10 relaxations and elastic bands in our DFT code, with starts and steps from PET-MAD, 3 runs (94 atoms): 621 to 2,075 s each on 8 vCPUs (Intel Xeon).", "r²SCAN+rVV10 single points in our DFT code, with a search for lower electronic states and Bader charges (94 atoms): 1,460 s on 8 vCPUs (Intel Xeon).", "the phases, bands and saddle relaxed again in r²SCAN, in our DFT code, with steps from PET-MAD (94 atoms): 208 s on 8 vCPUs (AMD EPYC).", "tighter r²SCAN relaxations of the phases in our DFT code (94 atoms): 197 s on 8 vCPUs (Intel Xeon).", "r²SCAN single points in our DFT code, with a search for lower electronic states (94 atoms): 321 s on 8 vCPUs (Intel Xeon).", "the phases, bands and saddle relaxed again in PBEsol, in our DFT code, with steps from PET-MAD (94 atoms): 166 s on 8 vCPUs (Intel Xeon).", "tighter PBEsol relaxations of the phases in our DFT code (94 atoms): 417 s on 8 vCPUs (Intel Xeon).", "PBEsol single points in our DFT code, with a search for lower electronic states (94 atoms): 201 s on 8 vCPUs (AMD EPYC 9755).", "the phases, bands and saddle relaxed again in LDA, in our DFT code, with steps from PET-MAD (94 atoms): 389 s on 8 vCPUs (Intel Xeon).", "tighter LDA relaxations of the phases in our DFT code (94 atoms): 156 s on 8 vCPUs (Intel Xeon).", "LDA single points in our DFT code, with a search for lower electronic states (94 atoms): 377 s on 8 vCPUs (Intel Xeon).", "HSE06 single points in our DFT code, with a search for lower electronic states (94 atoms): 1,607 s on 16 vCPUs (Intel Xeon).", "r²SCAN+rVV10 single points in our DFT code, with a search for lower electronic states and Berry phases (94 atoms): 434 s on 8 vCPUs (Intel Xeon).", "r²SCAN+rVV10 single points in our DFT code, with a search for lower electronic states, 2 runs (94 atoms): 265 to 411 s each on 8 vCPUs (Intel Xeon)."]}